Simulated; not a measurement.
{"formula": "Zr2CoPdZn", "space_group": "P2_1/m", "property": "altermagnetism and spin splitting", "method": {"name": "r²SCAN", "program": "dft", "known_error": "Its classing of a given order agreed with a second analysis for all 137 antiferromagnets in our tests, so it is as sure as the calculated order and structure."}, "notes": ["The remaining notes are on the crystal's structure and ground state.", "r²SCAN puts the magnetic metals Cr, Fe and Co too low in energy beside many of their compounds, so one that has been made can seem unstable, most of all where that element is among its competing phases."], "caution": "The crystal's structure or ground state is in some doubt; see the notes after the results.", "values": {"is_altermagnet": false, "largest_spin_moment_within_a_sphere_μB": 0.43}, "structure": {"cell": {"a": 6.301, "b": 4.021, "c": 7.112, "beta": 109.89}, "sites": [["Zr", "2e", 0.0291, 0.25, 0.2156], ["Zr", "2e", 0.6432, 0.25, 0.388], ["Co", "2e", 0.091, 0.25, 0.6049], ["Pd", "2e", 0.6799, 0.25, 0.8036], ["Zn", "2e", 0.3459, 0.25, 0.949]], "relaxed_in": "r²SCAN", "starting_structure": "a calculated one from the Alexandria database"}, "ground_state": {"method": "r²SCAN", "program": "dft", "energy_above_hull_meV_per_atom": 69, "magnetic_order": "antiferromagnetic", "kind_of_order_is_decided_in_this_method": false}, "notes_on_the_results": {"notes": ["In the calculated order, spins are opposed in all of the Co–Co pairs at 2.53 Å. The real crystal's pattern can be another.", "It isn't an altermagnet, since a translation takes one spin's atoms to the other's, which makes the two spins' bands the same at every k-point. None of the orders that were searched is one.", "The remaining notes are on the crystal's structure and ground state.", "The magnetic order is undecided, since the lowest states are too close to rank with confidence. DFT often gives a metal weak moments that the real one lacks, so this one's may not be real."]}}